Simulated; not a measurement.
{"formula": "NbNiAuAl", "space_group": "P4mm", "property": "optical response and colour of a metal", "method": {"name": "r²SCAN", "program": "dft", "known_error": "In our tests on 21 metals, its reflectance near 633 nm missed the measured one by 4 percentage points in the median, but by 19 to 28 in copper, TiN and AuAl₂, and in an earlier test by 38 in VN."}, "notes": ["The spectrum is that of independent particles, without local fields or spin–orbit coupling. The free electrons' damping isn't calculated, but taken as 0.1 eV. The transitions between bands are smeared by 0.1 eV, and their lifetimes, which would smooth peaks and dips, are left out.", "A reflectance is a flat surface's at normal incidence, and the colour is that of its mirror reflection in daylight. They and ε are means over polarisations. The film is free-standing and has that mean ε, and the sunlight is AM1.5G. The sphere is far smaller than the wavelength, and a value for a range is a mean over photon energy. The dip is the lowest clear local minimum from 390 to 750 nm, and its place is only rough.", "r²SCAN puts the filled d bands of Au too high, so any transitions from them begin too low, in a true metal by some tenths of an eV.", "The lowest plasmon is taken as the first energy at which ε₁ rises through zero with an ε₂ under 2, or under 5 if that zero is sharp. The strongest peak of energy loss can lie far higher. Over 8 eV ε₁ often grazes zero, so the plasmon can be many eV wide, and another zero could have counted. Its energy hasn't been tested against measurement."], "values": {"unscreened_plasma_energy_of_free_electrons_eV": 6.25, "least_unscreened_plasma_energy_over_polarisations_eV": 4.49, "polarisation_of_plasmon_and_onset": "across c", "lowest_plasmon_eV": 15.92, "interband_onset_eV": null, "reflectance_percent": {"450 nm": 45, "550 nm": 52, "633 nm": 49, "650 nm": 47}, "permittivity_at_633_nm": {"ε1": 3.7, "ε2": 18}, "dip_in_reflectance": {"wavelength_nm": 470, "reflectance_percent": 45}, "interband_ε2": {"0.5 eV": 56, "0.75 eV": 34, "1 eV": 19, "1.25 eV": 12, "1.5 eV": 11, "2 eV": 18, "3 eV": 16, "5 eV": 11}, "colour_CIELAB": {"L*": 76, "a*": -1, "b*": 5, "C*": 5}, "sunlight_absorbed_by_an_opaque_piece_percent": 39, "daylight_through_a_10_nm_film_percent": 28, "width_of_hyperbolic_range_eV": 0.0, "absorption_of_a_small_sphere_in_water_um2_per_um3": {"400 to 700 nm": 15, "700 to 1350 nm": 7.1}, "mean_interband_ε2_from_800_to_2500_nm": 23}, "structure": {"cell": {"a": 2.897, "c": 7.027}, "sites": [["Nb", "1a", 0, 0, 0], ["Ni", "1b", 0.5, 0.5, 0.2511], ["Au", "1b", 0.5, 0.5, 0.6956], ["Al", "1a", 0, 0, 0.4375]], "relaxed_in": "r²SCAN", "starting_structure": "a calculated one from the Alexandria database"}, "ground_state": {"method": "r²SCAN", "program": "dft", "energy_above_hull_meV_per_atom": 80, "magnetic_order": "none"}, "notes_on_the_results": {"notes": ["The free electrons' plasma energy is 6.25 eV (7.0 across c and 4.5 along c). The plasmon is given for light polarised across c, where the crystal conducts best. That polarisation's ε₁ first rises through zero at 1.83 eV, but with an ε₂ of 13 that is too damped to count as a plasmon. The lowest zero that is sharp, or has little loss, is the plasmon at 15.92 eV.", "Up to 8 eV, the mean ε₂ of the transitions between bands has local peaks of 18 at 2.1 eV and 17 at 3.5 eV. For light polarised across c, the ε₂ of the transitions between bands is already over 1 at 0.3 eV, the lowest energy that is looked at, so no onset is given. A clear window, in which it stays under 1 just above the plasmon, is looked for only where the plasmon lies under 5 eV.", "At 633 nm, depending on the polarisation, it reflects 50% across c and 46% along c, a contrast of 5 points by the unrounded values.", "Between 0.5 and 5 eV, a small sphere of it in water absorbs with its most prominent peak at 1.76 eV, where its cross-section for each volume is 13 μm² per μm³ and ε is −2.5 + 13i for the polarisation that absorbs most. By 5 eV that cross-section has risen further, to 49. The sphere's plasmon needs ε₁ near −3.5 and a small ε₂.", "From 2.04 eV to 2.53 eV, ε₁ is negative for one polarisation and positive for another, and that is the widest of several such stretches. But to count as hyperbolic it has to be larger in size than ε₂ in both, and no such range is 0.05 eV wide. Within that stretch it comes nearest at 2.24 eV, where ε is −4.4 + 16i across c and 6.9 + 15i along c."]}, "run_times": {"this_property": ["r²SCAN single point with independent-particle optics (4 atoms, 968 k-points, 484-point k-mesh for the optics, 57 bands, k·p interpolation between the k-points): 43 s on 4 vCPUs (AMD EPYC)."]}}